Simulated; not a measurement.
{"formula": "MoOF", "space_group": "P3m1", "property": "orbital make-up of the electronic states", "method": {"name": "r²SCAN+U+rVV10 (U = 2.7 eV on Mo), with Löwdin's projections of the states", "program": "our DFT code", "known_error": "In our tests on eleven compounds of Cr to Ni, VASP's U, which acts on other orbitals than our DFT code's, gave the d states 1 to 9 points more of the valence edge, in one made the lowest empty state another band's, and moved the d states' centre up by up to 0.4 eV and the anion's p down by up to 0.6 in the five where those were compared, while another choice of orbitals often changes a share by 10 to 60% of itself."}, "notes": ["Our DFT code projects the states on free atoms' orbitals, made orthogonal by Löwdin's method, and our own script averages over energy, so counts and shares are approximate.", "A shell's centre is the mean energy of the middle 80% of its filled states, over all its element's atoms, and its marks are the means around their 10% and 90% points. Its count includes its share of the bonds, so a formally empty shell has one too.", "What a shell has below the lowest energy that is counted, as in the 2s bands of N, O and F, is left out, so its count can be short.", "Energies are from the valence-band top, and states are counted down to −12 eV. A shell may have gaps between its marks, so its centre is a mean and needn't be a level. Weight in a distant band can pull a mark far out, and the centre too.", "The U lowers the filled states of the shell that it acts on and raises the empty ones, so these figures depend on its size.", "The shares of the highest filled and the lowest empty state are means over any states that are degenerate with them. Those within 0.3 eV can differ, since a flatter band nearby can outweigh that state.", "The rest of the states lies in shells that aren't named, such as most elements' outer s, or in no orbital, as between the atoms. Most metals' empty p shells aren't projected on, so their neighbours' counts and shares take in part of that weight.", "The remaining notes are on the crystal's structure and ground state.", "In r²SCAN+U, our DFT code puts Mo₂O₃, of which our lists have no measured sample, 0.2 eV per Mo below a mixture of Mo and MoO₂, with the metal at its fitted energy. VASP, whose U acts on other orbitals, puts it 0.1 eV above. So the energy of a reaction in which trivalent Mo changes its valence is unsure by a few tenths of an eV per Mo, which can bear on the energy above the hull.", "r²SCAN+U+rVV10 can choose the wrong magnetic order, or give one to a crystal that really has none."], "caution": "The crystal's structure or ground state is in some doubt; see the notes after the results.", "structure": {"cell": {"a": 3.326, "c": 3.976}, "sites": [["Mo", "1a", 0, 0, 0], ["O", "1b", "1/3", "2/3", 0.1972], ["F", "1c", "2/3", "1/3", 0.7397]], "relaxed_in": "r²SCAN+U+rVV10 (U = 2.7 eV on Mo)", "starting_structure": "a calculated one from the Alexandria database"}, "values": {"filled_shells": {"Mo 4d": {"electrons_per_atom": 4.0, "centre_eV": -3.13, "lower_mark_eV": -7.1, "upper_mark_eV": -0.6}, "O 2p": {"electrons_per_atom": 4.9, "centre_eV": -3.78, "lower_mark_eV": -5.8, "upper_mark_eV": -1.4}, "F 2p": {"electrons_per_atom": 5.6, "centre_eV": -6.55, "lower_mark_eV": -7.4, "upper_mark_eV": -4.0}}, "shares_within_0.3_eV_of_the_valence_band_top_percent": {"Mo 4d": 49, "O 2p": 41, "F 2p": 4, "the rest": 6}, "shares_within_0.3_eV_of_the_conduction_band_bottom_percent": {"Mo 4d": 80, "O 2p": 5, "F 2p": 4, "the rest": 10}, "shares_of_the_highest_filled_state_percent": {"Mo 4d": 46, "O 2p": 39, "F 2p": 3, "the rest": 12}, "shares_of_the_lowest_empty_state_percent": {"Mo 4d": 76, "F 2p": 5, "O 2p": 4, "the rest": 15}}, "ground_state": {"method": "r²SCAN+U+rVV10", "program": "our DFT code", "energy_above_hull_meV_per_atom": 191, "magnetic_order": "antiferromagnetic"}, "notes_on_the_results": {"notes": ["The remaining notes are on the crystal's structure and ground state.", "Another structure of this formula, one built by analogy with a form of CrOF, in space group P2_1/c, lies 119 meV per atom below the crystal.", "A U works against bonds between atoms of Mo or W, and favours moments in their place. In this crystal, atoms of Mo or W have moments, and their polyhedra share edges or faces. Not all such neighbours really bond. But if these do, their moments, their couplings and the gap may be false, and a form with shorter bonds may be more stable. An oxide may also seem much more stable than it is: of 36 with such moments, the U lowered the energy above the hull in 28, and by over 100 meV per atom in 11.", "The gap in r²SCAN+U+rVV10 may be too narrow, but a U on Mo or W can also open a gap in a crystal that is really a metal."]}, "run_times": {"this_property": ["Our DFT code, r²SCAN+U+rVV10 single point with density of states (6 atoms, 324 k-points, 2,527-point k-mesh for the density of states, spin-polarised): 15 s on 16 vCPUs (AMD EPYC)."]}}